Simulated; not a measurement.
{"formula": "Rh5IrAl6", "space_group": "Cmmm", "property": "optical response and colour of a metal", "method": {"name": "r²SCAN", "program": "dft", "known_error": "In our tests on 21 metals, its reflectance near 633 nm missed the measured one by 4 percentage points in the median, but by 19 to 28 in copper, TiN and AuAl₂, and in an earlier test by 38 in VN."}, "notes": ["The spectrum is that of independent particles, without local fields or spin–orbit coupling. The free electrons' damping isn't calculated, but taken as 0.1 eV. The transitions between bands are smeared by 0.1 eV, and their lifetimes, which would smooth peaks and dips, are left out.", "A reflectance is a flat surface's at normal incidence, and the colour is that of its mirror reflection in daylight. They and ε are means over polarisations. The film is free-standing and has that mean ε, and the sunlight is AM1.5G. The sphere is far smaller than the wavelength, and a value for a range is a mean over photon energy.", "The lowest plasmon is taken as the first energy at which ε₁ rises through zero with an ε₂ under 2, or under 5 if that zero is sharp. The strongest peak of energy loss can lie far higher. Over 8 eV ε₁ often grazes zero, so the plasmon can be many eV wide, and another zero could have counted. Its energy hasn't been tested against measurement."], "structure": {"cell": {"a": 4.218, "b": 12.652, "c": 5.955}, "sites": [["Rh", "2a", 0, 0, 0], ["Rh", "4i", 0, 0.3332, 0], ["Rh", "4j", 0, 0.3332, 0.5], ["Ir", "2d", 0, 0, 0.5], ["Al", "4l", 0, 0.5, 0.2491], ["Al", "8n", 0, 0.167, 0.2494]], "relaxed_in": "r²SCAN", "starting_structure": "a calculated one from the Alexandria database"}, "values": {"unscreened_plasma_energy_of_free_electrons_eV": 4.71, "polarisation_of_plasmon_and_onset": "none, as they are those of the mean ε", "lowest_plasmon_eV": 20.05, "interband_onset_eV": null, "reflectance_percent": {"450 nm": 42, "550 nm": 44, "633 nm": 47, "650 nm": 48}, "permittivity_at_633_nm": {"ε1": 0.99, "ε2": 14}, "interband_ε2": {"0.5 eV": 17, "0.75 eV": 23, "1 eV": 22, "1.25 eV": 21, "1.5 eV": 18, "2 eV": 14, "3 eV": 12, "5 eV": 5.3}, "colour_CIELAB": {"L*": 72, "a*": 2, "b*": 3, "C*": 3}, "sunlight_absorbed_by_an_opaque_piece_percent": 48, "daylight_through_a_10_nm_film_percent": 33, "width_of_hyperbolic_range_eV": 0.0, "absorption_of_a_small_sphere_in_water_um2_per_um3": {"400 to 700 nm": 17, "700 to 1350 nm": 7.2}, "mean_interband_ε2_from_800_to_2500_nm": 21}, "ground_state": {"method": "r²SCAN", "program": "dft", "energy_above_hull_meV_per_atom": 2, "magnetic_order": "none"}, "notes_on_the_results": {"notes": ["The free electrons' plasma energy is 4.71 eV (4.8 along a, 4.7 along b and 4.7 along c). The mean ε₁ first rises through zero at 1.73 eV, but with an ε₂ of 16 that is too damped to count as a plasmon. The lowest zero that is sharp, or has little loss, is the plasmon at 20.05 eV.", "Up to 8 eV, the mean ε₂ of the transitions between bands has local peaks of 23 at 0.9 eV and 9.6 at 6.7 eV. It is already over 1 at 0.3 eV, the lowest energy that is looked at, so no onset is given. A clear window, in which it stays under 1 just above the plasmon, is looked for only where the plasmon lies under 5 eV.", "Between 0.5 and 5 eV, a small sphere of it in water absorbs with its most prominent peak at 4.84 eV, where its cross-section for each volume is 59 μm² per μm³ and ε is 0.58 + 5.7i. The sphere's plasmon needs ε₁ near −3.5 and a small ε₂.", "From 4.10 eV to 4.37 eV, ε₁ is negative for one polarisation and positive for another. But to count as hyperbolic it has to be larger in size than ε₂ in both, and no such range is 0.05 eV wide. Within that stretch it comes nearest at 4.24 eV, where ε is −0.15 + 8.5i along a, −0.18 + 8.4i along b and 0.14 + 8.4i along c."]}, "run_times": {"this_property": ["r²SCAN single point with independent-particle optics (12 atoms, 420 k-points, 210-point k-mesh for the optics, 143 bands, k·p interpolation between the k-points): 3.6 min on 4 vCPUs (AMD EPYC)."]}}